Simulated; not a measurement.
{"material": "amorphous Ge₁₉Se₈₁", "family": "infrared chalcogenide glasses", "design": {"base": "Se", "second": "Ge", "second_percent": 19, "third": null, "third_percent": 0, "fourth": null, "fourth_percent": 0}, "nominal_atomic_percent": {"Ge": 19.0, "Se": 81.0}, "method": "One cell of this glass, which learned potentials quenched from the melt and DFT then relaxed. One cell's values scatter about the glass's. The melts were cooled under a load, which was chosen to bring six trial glasses near their measured densities. So fast a quench leaves more disorder than a real glass has, and the composition may really crystallise or unmix. VASP then calculated the cells in r²SCAN+rVV10 at one k-point, without spin. A cell counts as relaxed if no force is over 0.15 eV/Å. A learned potential proposes how the ions follow a strain or a field, and directions in which it slides are pinned. That can leave one cell's modulus a fifth too high. The moduli are Voigt's averages, an upper bound. Neighbours are counted within 0.4 Å of the sum of their covalent radii but not across four-membered rings, and their means are over the atoms. The mean bond length averages each kind of bond's median. The formation energy is from the elements' crystals and molecules, whose runs had their own cutoff and k-meshes, with no correction. The electrons' responses are plain r²SCAN's. The spectrum is of independent electrons on a finer mesh, with the empty bands raised by HSE06's shift. Tauc's line is fitted where α is 100,000 to 400,000 per cm. The index is at 1550 nm, from that spectrum alone. The index leaves out the defects' absorption, below the Tauc gap or under 0.25 eV in r²SCAN. A nearly gapless cell's index can be a fifth from the others'.", "check_against_measurements": {"summary": "Against measurements on chalcogenide films and glasses, this method's mean error, and its root-mean-square error in a change, were: density 3% low and 4% (32 cases, and 1 with no value); Young's modulus 14% low and 20% (32 cases); index 7% high and 11% (18 cases); dielectric constant κ 4% high and 24% (8 cases, and 2 with no value); Tauc gap 22% low and 29% (27 cases). Over amorphous materials of all sorts, they were 1% high and 2% for 50 bond lengths, and 1% high and 13% for 53 coordination numbers. Between like materials the Tauc gap did no better than predicting no change. There were too few cases to judge dielectric constant κ. No formation energy or thermal conductivity was compared.", "properties": {"density": {"bar": "met", "least_change_taken_as_resolved": "10%"}, "Young's modulus": {"bar": "missed, with an error in a change of 20%, against a bar of 13% and 44% for predicting no change", "least_change_taken_as_resolved": "22%"}, "refractive index": {"bar": "missed, with an error in a change of 11%, against a bar of 3.5% and 22% for predicting no change", "least_change_taken_as_resolved": "13%"}, "mean bond length": {"bar": "missed, with an error in a change of 2.7% among films, against a bar of 2% and 22% for predicting no change", "least_change_taken_as_resolved": "4%"}, "mean coordination number": {"bar": "missed, with an error in a change of 13% (15% among films), against a bar of 10% and 69% for predicting no change", "least_change_taken_as_resolved": "17%"}}, "failed": {"Tauc gap, between like materials": "an error in a change of 29%, against a bar of 9% and 24% for predicting no change"}}, "atoms_in_the_cell": {"Ge": 19, "Se": 81}, "density_g_per_cm3": 4.227, "youngs_modulus_gpa": 13.291, "mean_coordination": 2.38, "mean_bond_length_angstrom": 2.375, "formation_energy_ev_per_atom": -0.089, "static_dielectric_constant": 7.872, "refractive_index": 2.52, "tauc_gap_ev": 1.56, "bulk_modulus_gpa": 11.093, "shear_modulus_gpa": 5.111, "electronic_dielectric_constant": 6.274, "hse06_gap_between_levels_at_gamma_ev": 2.089, "failures": [], "structure_from_the_learned_potential": {"cubic_cell_side_angstrom": 14.532, "positions_angstrom": {"Ge": [[5.093, 4.217, 1.404], [2.999, 0.599, 5.935], [11.681, 10.337, 10.015], [1.905, 6.338, 9.08], [6.05, 2.858, 12.601], [3.172, 1.042, 11.209], [6.651, 7.266, 11.26], [14.29, 11.868, 5.08], [11.017, 3.43, 4.243], [6.48, 0.212, 5.389], [13.096, 10.62, 1.953], [8.354, 8.518, 1.977], [11.004, 2.015, 11.528], [6.362, 10.691, 10.187], [8.352, 9.511, 13.094], [10.182, 6.552, 3.578], [5.137, 13.824, 8.534], [9.25, 0.367, 4.048], [5.285, 7.327, 3.599]], "Se": [[1.867, 12.637, 13.274], [13.148, 4.444, 4.596], [6.284, 8.395, 13.304], [2.531, 2.524, 9.457], [9.451, 2.107, 13.339], [10.742, 8.226, 9.39], [1.183, 14.464, 11.925], [4.569, 1.966, 2.074], [3.875, 2.805, 5.382], [4.049, 8.867, 6.573], [9.434, 4.933, 5.136], [0.247, 1.734, 9.126], [9.955, 7.889, 12.296], [0.813, 10.452, 6.718], [5.228, 12.312, 14.393], [14.038, 10.039, 10.138], [3.119, 5.367, 0.715], [7.432, 1.904, 4.016], [14.145, 7.301, 0.867], [10.444, 0.661, 8.267], [10.737, 3.735, 9.888], [6.238, 1.144, 7.566], [0.123, 6.659, 7.516], [6.015, 5.107, 3.417], [0.312, 11.67, 8.694], [8.011, 14.252, 0.76], [2.959, 7.718, 3.37], [4.821, 5.779, 11.08], [13.071, 1.302, 14.392], [13.91, 3.094, 7.475], [6.038, 8.906, 1.995], [4.461, 13.887, 4.494], [10.661, 3.355, 1.906], [6.576, 11.97, 8.187], [9.202, 10.292, 0.633], [3.12, 13.351, 0.548], [2.217, 2.088, 1.781], [9.939, 13.942, 1.982], [12.983, 2.858, 1.545], [1.144, 12.453, 3.207], [0.922, 10.365, 2.115], [12.592, 6.524, 3.596], [13.363, 11.606, 13.063], [2.617, 4.582, 6.056], [6.778, 8.569, 9.282], [8.221, 13.137, 5.28], [3.225, 9.733, 4.569], [13.094, 5.115, 8.38], [11.173, 11.9, 8.248], [2.867, 13.695, 7.859], [11.3, 8.594, 7.11], [6.134, 3.897, 10.469], [14.16, 6.798, 11.725], [9.225, 6.381, 1.397], [5.083, 14.155, 10.883], [0.809, 0.706, 4.921], [1.194, 5.182, 11.045], [3.497, 8.809, 11.48], [12.254, 11.052, 4.147], [6.49, 12.645, 1.741], [7.622, 1.1, 12.209], [9.306, 8.674, 4.149], [1.84, 4.312, 2.393], [10.629, 14.409, 10.506], [3.834, 2.24, 13.128], [6.824, 4.324, 14.319], [6.098, 8.003, 5.748], [9.143, 2.55, 8.62], [14.032, 13.895, 6.329], [8.083, 11.44, 11.686], [0.678, 8.01, 13.446], [2.38, 8.639, 9.4], [11.134, 11.129, 12.186], [9.882, 10.461, 6.93], [12.177, 8.637, 1.001], [3.791, 5.374, 7.998], [13.139, 2.554, 12.379], [11.139, 1.276, 5.194], [4.201, 11.013, 11.198], [8.653, 6.03, 11.571], [12.623, 12.506, 0.536]]}}, "structure_relaxed_by_dft": {"cubic_cell_side_angstrom": 14.51, "positions_angstrom": {"Ge": [[4.946, 4.141, 1.517], [3.492, 0.55, 6.288], [11.432, 10.534, 10.075], [1.769, 6.313, 9.231], [6.119, 2.255, 12.981], [3.305, 0.713, 11.413], [6.858, 6.846, 11.474], [14.374, 12.163, 4.997], [11.321, 3.483, 3.635], [6.98, 0.052, 5.828], [12.926, 11.0, 1.956], [8.054, 8.585, 2.069], [10.617, 2.146, 11.115], [6.468, 10.192, 10.097], [8.335, 9.414, 13.171], [10.135, 6.602, 3.384], [5.317, 13.426, 8.763], [9.259, 0.588, 3.848], [5.029, 7.248, 3.69]], "Se": [[1.878, 12.035, 12.531], [13.3, 4.657, 4.196], [6.366, 8.126, 13.396], [2.964, 2.518, 9.897], [9.545, 1.909, 13.213], [10.869, 8.249, 9.566], [1.197, 14.242, 11.941], [3.696, 2.307, 2.533], [4.681, 2.654, 6.54], [3.74, 8.618, 6.739], [9.613, 4.733, 4.743], [0.769, 1.721, 9.132], [10.081, 7.887, 12.457], [0.665, 10.778, 6.784], [5.402, 11.887, 14.224], [13.833, 10.659, 10.13], [3.399, 5.456, 0.281], [7.632, 2.073, 4.768], [13.96, 7.936, 0.482], [11.919, 0.801, 8.374], [9.834, 3.595, 9.343], [6.852, 0.607, 8.131], [0.049, 6.608, 7.604], [5.968, 5.096, 3.449], [14.428, 12.245, 8.544], [6.531, 0.363, 1.648], [2.65, 7.4, 3.675], [5.015, 5.34, 11.441], [13.383, 2.451, 13.551], [0.055, 3.082, 7.414], [5.711, 8.903, 2.11], [4.961, 13.629, 5.04], [10.702, 3.741, 1.333], [6.394, 11.404, 8.058], [8.797, 10.46, 0.746], [3.005, 11.886, 0.027], [1.612, 2.677, 1.499], [8.873, 0.215, 1.528], [12.792, 4.256, 0.4], [1.313, 12.457, 3.148], [0.723, 10.42, 2.047], [12.559, 6.715, 3.239], [13.172, 11.94, 13.09], [3.292, 4.504, 6.182], [6.965, 8.004, 9.398], [8.776, 13.161, 5.156], [2.756, 9.491, 4.802], [13.202, 4.826, 8.276], [10.56, 11.892, 8.289], [3.03, 13.671, 8.161], [11.293, 8.596, 7.242], [6.189, 3.381, 10.878], [13.734, 6.591, 11.592], [8.993, 6.541, 1.288], [5.15, 13.656, 11.125], [1.544, 0.916, 4.92], [1.119, 5.224, 11.265], [3.581, 8.412, 11.568], [12.224, 11.458, 4.203], [5.783, 12.669, 1.884], [7.739, 0.57, 12.441], [9.142, 8.615, 4.193], [1.584, 4.997, 1.72], [10.808, 14.45, 10.258], [3.967, 1.5, 13.555], [6.889, 3.681, 0.215], [5.832, 8.002, 5.821], [10.214, 2.132, 7.502], [14.32, 14.334, 6.053], [8.108, 11.174, 11.558], [14.445, 8.49, 12.748], [2.032, 8.598, 9.785], [10.934, 11.292, 12.314], [9.551, 10.155, 7.081], [11.92, 9.048, 0.966], [3.804, 5.411, 8.32], [12.71, 3.195, 11.421], [11.521, 1.218, 4.297], [4.404, 10.574, 11.269], [8.941, 5.824, 12.033], [12.525, 12.922, 0.604]]}}, "run_times": ["melt and quench on a learned NEP in LAMMPS, and an anneal on PET-MAD-S 1.6, 6 runs (100 atoms): 662 to 1,177 s each on 4 vCPUs (AMD EPYC, Intel Xeon).", "r²SCAN+rVV10 relaxation in VASP, 6 runs (100 atoms): 343 to 1,573 s each on 16 vCPUs (AMD EPYC, Intel Xeon).", "r²SCAN response to a field in VASP, 4 runs (100 atoms): 1,077 to 2,618 s each on 16 vCPUs (AMD EPYC, Intel Xeon).", "r²SCAN+rVV10 force constants in VASP, 4 runs (100 atoms): 422 to 824 s each on 16 vCPUs (AMD EPYC, Intel Xeon).", "r²SCAN+rVV10 elastic constants in VASP, 6 runs (100 atoms): 700 to 1,347 s each on 16 vCPUs (AMD EPYC, Intel Xeon).", "HSE06 levels in VASP, 4 runs (100 atoms): 149 to 388 s each on 16 vCPUs (AMD EPYC, Intel Xeon).", "r²SCAN optical spectrum in VASP, 4 runs (100 atoms): 370 to 726 s each on 16 vCPUs (AMD EPYC, Intel Xeon)."]}